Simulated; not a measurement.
{"formula": "SrPtAgAl5", "space_group": "Imm2", "property": "optical response and colour of a metal", "method": {"name": "r²SCAN", "program": "dft", "known_error": "In our tests on 21 metals, its reflectance near 633 nm missed the measured one by 4 percentage points in the median, but by 19 to 28 in copper, TiN and AuAl₂, and in an earlier test by 38 in VN."}, "notes": ["The spectrum is that of independent particles, without local fields or spin–orbit coupling. The free electrons' damping isn't calculated, but taken as 0.1 eV. The transitions between bands are smeared by 0.1 eV, and their lifetimes, which would smooth peaks and dips, are left out.", "A reflectance is a flat surface's at normal incidence, and the colour is that of its mirror reflection in daylight. They and ε are means over polarisations. The film is free-standing and has that mean ε, and the sunlight is AM1.5G. The sphere is far smaller than the wavelength, and a value for a range is a mean over photon energy. The dip is the lowest clear local minimum from 390 to 750 nm, and its place is only rough.", "The lowest plasmon is taken as the first energy at which ε₁ rises through zero with an ε₂ under 2, or under 5 if that zero is sharp. The strongest peak of energy loss can lie far higher. Over 8 eV ε₁ often grazes zero, so the plasmon can be many eV wide, and another zero could have counted. Its energy hasn't been tested against measurement."], "values": {"unscreened_plasma_energy_of_free_electrons_eV": 5.16, "least_unscreened_plasma_energy_over_polarisations_eV": 4.8, "polarisation_of_plasmon_and_onset": "along a", "lowest_plasmon_eV": 14.18, "interband_onset_eV": null, "reflectance_percent": {"450 nm": 60, "550 nm": 57, "633 nm": 54, "650 nm": 54}, "permittivity_at_633_nm": {"ε1": 1.3, "ε2": 22}, "dip_in_reflectance": {"wavelength_nm": 720, "reflectance_percent": 54}, "interband_ε2": {"0.5 eV": 27, "0.75 eV": 32, "1 eV": 30, "1.25 eV": 29, "1.5 eV": 21, "2 eV": 22, "3 eV": 15, "5 eV": 4.8}, "colour_CIELAB": {"L*": 80, "a*": -1, "b*": -4, "C*": 4}, "sunlight_absorbed_by_an_opaque_piece_percent": 39, "daylight_through_a_10_nm_film_percent": 19, "width_of_hyperbolic_range_eV": 0.0, "absorption_of_a_small_sphere_in_water_um2_per_um3": {"400 to 700 nm": 13, "700 to 1350 nm": 5.5}, "mean_interband_ε2_from_800_to_2500_nm": 29}, "structure": {"cell": {"a": 4.139, "b": 7.432, "c": 10.04}, "sites": [["Sr", "2a", 0, 0, 0], ["Pt", "2b", 0, 0.5, 0.2409], ["Ag", "2b", 0, 0.5, 0.7538], ["Al", "2b", 0, 0.5, 0.0009], ["Al", "4d", 0, 0.1806, 0.6547], ["Al", "4d", 0, 0.1938, 0.3545]], "relaxed_in": "r²SCAN", "starting_structure": "a calculated one from the Open Quantum Materials Database"}, "ground_state": {"method": "r²SCAN", "program": "dft", "energy_above_hull_meV_per_atom": 31, "magnetic_order": "none"}, "notes_on_the_results": {"notes": ["The free electrons' plasma energy is 5.16 eV (5.6 along a, 4.8 along b and 5.0 along c). The plasmon is given for light polarised along a, where the crystal conducts best. That polarisation's ε₁ first rises through zero at 2.01 eV, but with an ε₂ of 19 that is too damped to count as a plasmon. The lowest zero that is sharp, or has little loss, is the plasmon at 14.18 eV.", "Up to 8 eV, the mean ε₂ of the transitions between bands has local peaks of 34 at 0.8 eV and 24 at 2.3 eV. For light polarised along a, the ε₂ of the transitions between bands is already over 1 at 0.3 eV, the lowest energy that is looked at, so no onset is given. A clear window, in which it stays under 1 just above the plasmon, is looked for only where the plasmon lies under 5 eV.", "At 633 nm, by axis, ε is −0.26 + 19i along a, 3.9 + 22i along b and 0.21 + 25i along c. Depending on the polarisation, it reflects 53% along a, 53% along b and 57% along c, a contrast of 5 points by the unrounded values.", "The absorption of a small sphere of it in water has no strong, clear peak between 0.5 and 5 eV, but rises to 103 μm² per μm³ by 5 eV. The sphere's plasmon needs ε₁ near −3.5 and a small ε₂.", "From 1.35 eV to 2.38 eV, ε₁ is negative for one polarisation and positive for another, and that is the widest of several such stretches. But to count as hyperbolic it has to be larger in size than ε₂ in both, and no such range is 0.05 eV wide. Within that stretch it comes nearest at 1.67 eV, where ε is −2.8 + 17i along a, 3.4 + 22i along b and 0.37 + 24i along c."]}, "run_times": {"this_property": ["r²SCAN single point with independent-particle optics (8 atoms, 432 k-points, 216-point k-mesh for the optics, 88 bands, k·p interpolation between the k-points): 75 s on 4 vCPUs (AMD EPYC)."]}}